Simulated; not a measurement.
{"formula": "LiPtRhO4", "space_group": "Imma", "property": "electric field gradients and quadrupole couplings", "method": {"name": "r²SCAN", "program": "dft", "known_error": "In our tests on 74 crystals, 83 quadrupole couplings of various elements lay typically 10% from the measured ones, and within 25% four times in five, though small ones can be far off."}, "notes": ["The gradients are for atoms at rest. Vzz is the tensor's principal value of largest size. A coupling is the size of eQVzz/h, for the isotope's tabulated quadrupole moment Q (Stone, IAEA, INDC(NDS)-0833, 2021). A site's number counts its element's sites in the structure's order.", "Spin–orbit coupling is left out, which can move the gradients at and beside Pt. In our tests it moved some heavy elements' by next to nothing, and Bi's in Bi₂Se₃ by over half.", "The remaining notes are on the crystal's structure and ground state.", "In our tests on compounds of Rh, Ir, Pd, Pt or Au with oxygen or a halogen, the gap in r²SCAN was typically 30 to 50% narrower than HSE06's, which may itself be too wide."], "caution": "Some of these results are doubtful; see the notes after them.", "structure": {"cell": {"a": 6.04, "b": 6.11, "c": 8.597}, "sites": [["Li", "4e", 0, 0.25, 0.6328], ["Pt", "4a", 0, 0, 0], ["Rh", "4c", 0.25, 0.25, 0.25], ["O", "8h", 0, 0.0247, 0.2353], ["O", "8i", 0.2215, 0.25, 0.0119]], "relaxed_in": "r²SCAN", "starting_structure": "a calculated one from the Alexandria database"}, "values": {"sites": {"Li": {"Vzz_1e21_V_per_m2": 0.041, "asymmetry": 0.98, "isotope": "7Li", "quadrupole_coupling_size_MHz": 0.039, "highest_NQR_line_MHz": 0.023}, "Pt": {"Vzz_1e21_V_per_m2": null}, "Rh": {"Vzz_1e21_V_per_m2": 4.18, "asymmetry": 0.83}, "O1": {"Vzz_1e21_V_per_m2": 5.71, "asymmetry": 0.81, "isotope": "17O", "quadrupole_coupling_size_MHz": 3.53, "highest_NQR_line_MHz": 0.963}, "O2": {"Vzz_1e21_V_per_m2": -6.33, "asymmetry": 0.66, "isotope": "17O", "quadrupole_coupling_size_MHz": 3.92, "highest_NQR_line_MHz": 1.1}}}, "ground_state": {"method": "r²SCAN", "program": "dft", "energy_above_hull_meV_per_atom": 0, "magnetic_order": "none"}, "notes_on_the_results": {"notes": ["In 10²¹ V/m², Vzz comes out as −11.7 (asymmetry 0.38) at Pt. That isn't given as a value, since it's what is left of large parts that cancel, on which our codes have disagreed.", "Where the asymmetry is near 1, Vzz's sign and axis say little."]}, "run_times": {"this_property": ["r²SCAN single point with electric field gradients (14 atoms, 6×6×6 k-mesh): 20 s on 4 vCPUs (Intel Xeon)."]}}